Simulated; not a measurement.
{"property": "binding of a point defect to a dislocation", "host": "BAs", "host_structure": "zinc-blende", "dislocation": "90° Shockley partial", "burgers_vector": "1/6⟨112⟩, 1.95 Å long", "line": "⟨110⟩", "glide_plane": "{111}", "core": "As core", "form": "glide set, with the double-period reconstruction", "defect": "Te in place of As", "series": ["Substitutes for As, and its vacancy, at the 90° Shockley partial (As core; double period) in BAs, by defect", "Te in place of As at the dislocations of BAs, by dislocation"], "definition": "The defect's energy in the perfect crystal less that at its best place found at the core, each over the same cell without it, so that a positive value means attraction. The defect is defined by the atoms added and removed, and may take any shape. The main value has the Fermi level 15% of the way up each method's own gap, which is about as near to the middle as the clean cores stay neutral in both r²SCAN and HSE06, and on each side the charge that HSE06 makes stable there, among those found. The cores' own bands keep their filling.", "cell": "A periodic cell of 576 atoms, 13.5 Å long along the line, has two straight dislocations of opposite sign, joined by a ribbon of intrinsic stacking fault. Each lies 17 Å from the nearest other, and the cell was strained to cancel its mean stress, except along the line. The two cores are chemically unlike, and can carry opposite charges, which shifts each one's electrostatic potential. One dislocation takes the defect.", "method": "Plane-wave PAW DFT in our DFT code, at 0 K, with no vibrations or spin–orbit coupling. Every run has a cutoff of 330 eV (the middle of its fade, and below the program's default for many elements), with our DFT code's larger frozen core for As, and Gaussian smearing of 0.01 eV. r²SCAN relaxed the structures, at its own lattice. The values in HSE06 and a dielectric-dependent r²SCAN hybrid (10.7% exact exchange, which is 1/ε∞ in r²SCAN) are single points on those. Each supercell's energy follows our DFT code's search for lower electronic states, magnetic ones included. The reference is a perfect supercell of 576 atoms with the same length along the line. Forces are under 0.02 eV/Å, at the k-point (¼, ¼, ¼). Charged cells have Kumagai and Oba's correction, with r²SCAN's static permittivity (a mean of 9.4), and the two cells are aligned by the potential at the atoms farthest from the cores. A charge counts only where our own test finds its carriers bound to the defect, and not spread through the cell or along a core. A carrier that only a hybrid's own relaxation would trap is missed.", "search": "At the core the learned potential PET-MAD made 64 relaxations, from unlike sites and from random leaps. At each charge of the main search another learned potential relaxed 42 starts. DFT relaxed 38 structures: the lowest of those and some sites picked for their strain or bonding, and at other charges its own lowest and some with a bond opened, and some in or beside the form in which the clean core traps a pair of carriers. The perfect crystal was searched likewise, with 3 in DFT.", "known_errors": "This kind of calculation missed its small check against measurements. In Si, r²SCAN binds neutral O 44% and neutral B 90% more strongly than measured, and neutral Au 53% more weakly, though measurements average over sites. A weaker check of sites, mostly against images of nitride alloys, passed with 9 of 10: in eight cases in GaN, AlN and diamond (four from one experiment) r²SCAN puts the solute on the observed side of the core, as its size alone would, and in GaN it picks the dislocation that gathers more Al, but not the one that gathers more Mg. Binding energies in other hosts, and the charge levels, are unchecked. In 15 repeats, a cell with 1.8 times the atoms changed r²SCAN's binding by 0.025 eV (3%) on average, and by up to 0.08 eV (20%) for a charged dopant in GaAs. In 5, a longer line changed it by 0.016 eV (1%) on average. In 29 random cases, two searches from different seeds, one twice as wide and neither with exchanges of atoms, gave main values within 0.05 eV in 25. For a vacancy and an interstitial in SiC they differed by 0.6 and 0.7 eV (19 and 66%). In 6 cases the energy at some charge differed by over 0.1 eV, so the other charges and the levels are less sure. On 67 bindings in 14 semiconductors, r²SCAN in VASP differed by 0.024 eV (2%) on average, and at most by 0.18 eV (43%), for Cu in InP. That leaves out five in which VASP ended in another spin state, and those in which it gave no value. In 58 tests of r²SCAN, PBEsol and RPBE on small cells, these settings gave forces within 0.5% of those at 600 eV with the default cores.", "doubts": ["A charged defect's binding here includes the electrostatic potential of a charged line, which depends on the distance to the other core, and in a real crystal on its screening.", "Some of these results are doubtful; see the notes after them."], "charge": {"at_the_core": -1, "in_the_perfect_crystal": 1}, "binding_energy_eV": {"r²SCAN": 0.92, "HSE06": 0.33, "dielectric-dependent r²SCAN hybrid": 0.48}, "agreement": "All find attraction. They span 0.59 eV, or 102% of their mean size.", "by_charge": {"+1": {"r²SCAN at the core": "4 B at 2.27–2.33 Å, 0.0 μB, and metastable, as freeing carriers to a band gains 0.48 eV", "r²SCAN in the perfect crystal": "4 B at 2.22 Å, 0.0 μB"}, "0": {"r²SCAN at the core": "4 B at 2.26–2.32 Å, 1.0 μB, and metastable, as freeing carriers to a band gains 0.69 eV", "r²SCAN in the perfect crystal": "leaves electrons in a band"}, "−1": {"r²SCAN at the core": "3 B at 2.20–2.22 Å, 0.0 μB", "r²SCAN in the perfect crystal": "leaves electrons in a band"}, "−2": {"r²SCAN at the core": "3 B at 2.21–2.23 Å, 1.0 μB, but not stable while the clean core is neutral, so the core itself may hold these carriers", "r²SCAN in the perfect crystal": "not calculated"}, "−3": {"r²SCAN at the core": "3 B at 2.22 Å, 0.0 μB, but not stable while the clean core is neutral, so the core itself may hold these carriers", "r²SCAN in the perfect crystal": "not calculated"}}, "charge_levels": {"about": "Transitions between the charges that count, in eV above the perfect crystal's valence edge, so with no shallow, hydrogen-like ones. HSE06 has only the charges that r²SCAN makes stable, or nearly so, in or near its gap, at the core or in the crystal. The core's are given only within the window in which the clean core stays neutral, as judged by the clean array's bands and by opening a bond to trap two carriers. Here it's narrowed by a deeper trap, which separate runs found by relaxing a guest's charged form without the guest.", "r²SCAN": {"crystal's_gap": 1.4, "in_the_perfect_crystal": "none found", "window": [0.11, 0.23], "at_the_core": "none found", "binding_eV_with_the_Fermi_level_at_the_window's_ends": [0.72, 0.96]}, "HSE06": {"crystal's_gap": 1.84, "in_the_perfect_crystal": "none found", "window": [0.13, 0.6], "at_the_core": "none found", "binding_eV_with_the_Fermi_level_at_the_window's_ends": [0.04, 0.98]}}, "by_place": {"about": "r²SCAN's binding at each unlike place that it relaxed, with the charge +1 there and in the perfect crystal. It leaves out 4 where the defect didn't hold that charge or the other dislocation changed, which may be lower.", "columns": ["x from the core's middle (Å)", "y", "the clean site's volume (% over the crystal's)", "nearest atoms", "binding (eV)"], "rows": [[0.3, 2.0, 9.5, "4 B at 2.27–2.33 Å", 0.02], [-7.7, 7.6, 0.3, "4 B at 2.22–2.23 Å", 0.02, "between the dislocations"], [-2.9, 2.0, 5.3, "4 B at 2.22–2.37 Å", 0.01], [0.2, 2.0, 8.9, "4 B at 2.22–2.42 Å", -0.02], [-1.7, -3.6, -6.0, "4 B at 2.17–2.20 Å", -0.69]]}, "structures_in_r²SCAN": {"about": "Of the main states. Atoms are given in Å from the guest, with z along the line, and at the core y normal to {111}. The crystal's nearest neighbours are 2.07 Å apart. A Löwdin charge depends on its basis, and suits only a comparison of the two places.", "clean_core": {"period_ang": 6.77, "in_6.77_ang_of_line": {"rings_of_3_4_5_or_7_atoms": {"5": 4, "7": 8}, "atoms_without_their_four_usual_neighbours": {"As bonded to 1 As and 3 B": 4}}, "shortest_and_longest_bonds_ang": {"B–As": [2.02, 2.24], "As–As": [2.54, 2.55]}, "least_and_greatest_bond_angle_deg": [94, 134]}, "at_the_core": {"ang_from_the_core's_middle": 1.0, "side": "the extra half-plane's (compressed)", "clean_site's_Voronoi_volume_percent_over_the_crystal's": 9.6, "clean_site's_neighbours": {"As": 1, "B": 3}, "electron's_potential_energy_at_the_clean_site_over_the_far_atoms'_eV": -0.85, "nearest_atoms": "3 B at 2.20–2.22 Å", "ang_off_its_site": 0.53, "host_atoms_that_moved_over_0.3_bonds": 4, "Lowdin_charge_e": 0.81, "moment_added_to_the_cell_muB": 0.0, "charge_correction_eV": 0.1, "atoms": ["Te 0.00 0.00 0.00", "B -0.98 0.78 -1.80", "B -0.27 -2.19 0.07", "B -1.02 0.80 1.80", "As 2.41 -0.08 -1.58", "As 2.36 -0.09 1.92", "B 3.17 0.72 0.15", "As 0.00 -0.10 3.26", "As -0.51 2.81 -1.64", "As 0.66 -2.83 -1.63", "As -2.94 0.10 -1.62", "As -0.49 2.82 1.78", "As 0.65 -2.86 1.78", "As -2.94 0.09 1.81", "As -0.06 -0.08 -3.47", "As -2.21 -2.73 0.10", "B 2.56 -2.11 -1.58"]}, "in_the_perfect_crystal": {"nearest_atoms": "4 B at 2.22 Å", "ang_off_its_site": 0.0, "host_atoms_that_moved_over_0.3_bonds": 0, "Lowdin_charge_e": 1.11, "moment_added_to_the_cell_muB": 0.0, "charge_correction_eV": 0.09, "atoms": ["Te 0.00 0.00 0.00", "B -1.05 0.74 -1.81", "B -1.05 0.74 1.81", "B 2.10 0.74 0.00", "B 0.00 -2.22 0.00", "As 0.00 0.00 -3.42", "As 0.00 0.00 3.42", "As -0.99 2.80 -1.71", "As 2.97 0.00 -1.71", "As -0.99 2.80 1.71", "As -2.97 0.00 -1.71", "As 2.97 0.00 1.72", "As 0.99 -2.80 -1.71", "As -2.97 0.00 1.71", "As 1.98 2.80 0.00", "As 0.99 -2.80 1.72", "As -1.98 -2.80 0.00"]}}, "notes_on_the_results": {"doubts": ["With the guest replaced by As again, with or without one displaced atom put back on its site, the dislocation relaxed up to 0.07 eV below the clean cell in r²SCAN. In every method such a fall is taken off the binding of each state whose core has changed in that way, which for the main one is 0.07 eV in r²SCAN, 0.07 eV in HSE06 and 0.07 eV in the dielectric-dependent r²SCAN hybrid. A state that is only about halfway there is unsure by the whole fall, and a level includes any difference between its two charges' falls.", "Atoms over two bonds from the defect moved by up to 1.0 Å, so the core has shifted or been rebuilt, and the value holds for one defect in each 14 Å of line."]}, "run_times": ["r²SCAN relaxation of the host alone in the dipole's cell, with a search for lower electronic states, in our DFT code (576 atoms): 20 s on one H100.", "a search of a defect's sites and shapes, with the learned potential PET-MAD, 2 runs (576 atoms): 257 to 314 s each on 16 vCPUs (AMD EPYC 9755).", "r²SCAN relaxation of the defect in the dipole's cell, with a search for lower electronic states, in our DFT code, 38 runs (576 atoms): 22 to 61 s each on one H100.", "relaxations with a learned potential, and not DFT, 8 runs (576 atoms): 4 to 13 s each on one shared H100.", "r²SCAN relaxation of the host after the guest has left, in the dipole's cell, with a search for lower electronic states, in our DFT code, 6 runs (576 atoms): 24 to 30 s each on one H100.", "HSE06 single point of the defect in the dipole's cell, with a search for lower electronic states, in our DFT code, 4 runs (576 atoms): 38 to 41 s each on one H100.", "HSE06 single point of the host alone in the dipole's cell, with a search for lower electronic states, in our DFT code (576 atoms): 34 s on one H100.", "HSE06 single point of the host after the guest has left, in the dipole's cell, with a search for lower electronic states, in our DFT code (576 atoms): 34 s on one H100.", "r²SCAN relaxation of carriers that the clean core traps, in the dipole's cell, with a search for lower electronic states, in our DFT code, 2 runs (576 atoms): 22 s each on one H100.", "HSE06 single point of carriers that the clean core traps, in the dipole's cell, with a search for lower electronic states, in our DFT code (576 atoms): 34 s on one H100.", "dielectric-dependent r²SCAN hybrid single point of the defect in the dipole's cell, with a search for lower electronic states, in our DFT code (576 atoms): 51 s on one H100.", "dielectric-dependent r²SCAN hybrid single point of the host alone in the dipole's cell, with a search for lower electronic states, in our DFT code (576 atoms): 42 s on one H100.", "dielectric-dependent r²SCAN hybrid single point of the host after the guest has left, in the dipole's cell, with a search for lower electronic states, in our DFT code (576 atoms): 44 s on one H100.", "r²SCAN relaxation of the host alone in the perfect supercell, with a search for lower electronic states, in our DFT code (576 atoms): 20 s on one H100.", "r²SCAN relaxation of the defect in the perfect supercell, with a search for lower electronic states, in our DFT code, 3 runs (576 atoms): 25 to 30 s each on one H100.", "HSE06 single point of the defect in the perfect supercell, with a search for lower electronic states, in our DFT code (576 atoms): 50 s on one H100.", "HSE06 single point of the host alone in the perfect supercell, with a search for lower electronic states, in our DFT code (576 atoms): 38 s on one H100.", "dielectric-dependent r²SCAN hybrid single point of the defect in the perfect supercell, with a search for lower electronic states, in our DFT code (576 atoms): 47 s on one H100.", "dielectric-dependent r²SCAN hybrid single point of the host alone in the perfect supercell, with a search for lower electronic states, in our DFT code (576 atoms): 47 s on one H100."]}